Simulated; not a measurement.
{"formula": "Bi3O4Cl", "space_group": "C2/c", "property": "an insulator's quasiparticle gap, as photoemission measures it", "method": {"name": "G₀W₀, starting from the crystal as relaxed in r²SCAN", "program": "dft", "settings": {"start": "r²SCAN"}, "as_run": ["G₀W₀ from r²SCAN, by the DFT code, on the structure that r²SCAN relaxed in the DFT code, with the screening's full dependence on frequency and without spin–orbit coupling or phonons."], "by_quantity": ["band gap, least direct gap: G₀W₀ from r²SCAN"], "in_general": "One step of many-body perturbation theory corrects a starting functional's band edges for screened exchange and correlation. Excitons, phonons and spin–orbit coupling, which usually lower absorption edges, are left out. Started from r²SCAN it averaged 0.1 eV above 24 simple solids' measured gaps, and started from HSE06 0.3, scattering by 0.2. From r²SCAN, shallow filled d levels left gaps too narrow, by 1.4 eV in CuCl and 0.5 in ZnO, probably partly because our basis is incomplete. The DFT code calculates the quasiparticle levels. Our own scripts extrapolate them in plane waves and k-points, interpolate the corrections onto the crystal's denser bands, and for heavy atoms may estimate spin–orbit coupling from its effect in r²SCAN."}, "notes": ["G₀W₀ from r²SCAN, by the DFT code, on the structure that r²SCAN relaxed in the DFT code, with the screening's full dependence on frequency and without spin–orbit coupling or phonons."], "caution": "Some of these results are doubtful; see the notes after them.", "values": {"band_gap_by_G₀W₀_from_r²SCAN_in_eV": 4.01, "least_direct_gap_by_G₀W₀_from_r²SCAN_in_eV": 4.1, "excess_of_the_least_direct_gap_over_the_band_gap_by_G₀W₀_from_r²SCAN_in_eV": 0.09}, "structure": {"cell": {"a": 19.452, "b": 5.692, "c": 5.73, "beta": 105.69}, "sites": [["Bi", "4e", 0, 0.704, 0.25], ["Bi", "8f", 0.1455, 0.2051, 0.4365], ["O", "8f", 0.0648, 0.4312, 0.4829], ["O", "8f", 0.0927, 0.039, 0.1082], ["Cl", "4c", 0.25, 0.25, 0]], "relaxed_in": "r²SCAN", "starting_structure": "a measured one from the Crystallography Open Database"}, "notes_on_the_results": {"notes": ["Band gap by G₀W₀: 4.01 eV, indirect, from the zone-boundary point k = (0.5, 0.5, 0) to the zone-boundary point k = (1, 0, 0). The least direct gap is 4.10 eV, at the zone-boundary point k = (1, 0, 0). Here k is in the reciprocal axes of the conventional cell.", "In r²SCAN, G₀W₀'s two edge states lie 3.00 eV apart. With bare exact exchange in place of r²SCAN's exchange and correlation they would lie 10.1 eV apart, so screening takes back 6.1 eV. The quasiparticles' weights Z are 0.77 at the top and 0.82 at the bottom.", "Convergence: 20 k-points, with the screening and the empty bands cut off at 100 eV, give an unconverged 3.65 eV. Extrapolating the mesh, from 9 and 20 points, changes that by −0.01 eV. Extrapolating the basis, by runs with harder PAW files and cutoffs of up to 260 eV on a coarser mesh, and by a remainder that is fitted to higher cutoffs in small cells, changes it by +0.38 eV. An edge lies between the mesh's points, where the correction is interpolated. The numerical error is about ±0.09 eV, mostly from the basis.", "Spin–orbit coupling narrows r²SCAN's gap by 0.26 eV, and with its effect on each edge G₀W₀ would give about 3.75 eV."], "on_the_method": {"caveats": ["An edge lies between the mesh's points, where the correction is interpolated. The numerical error is about ±0.09 eV, mostly from the basis."], "uncertainty_of_the_calculation": {"band gap": "0.09 eV"}}}, "run_times": {"this_calculation": ["G₀W₀@r²SCAN quasiparticle energies with their ground state, 3 runs (16 atoms): from 16 s (4 k-points, 770 bands, 100 eV screening cutoff) to 32 s (4 k-points, 846 bands, 105 eV screening cutoff) on 4 vCPUs (AMD EPYC), summing to 72 s.", "G₀W₀@r²SCAN quasiparticle energies with their ground state, 2 runs (16 atoms): 20 s (20 k-points, 770 bands, 100 eV screening cutoff) and 27 s (4 k-points, 1,570 bands, 165 eV screening cutoff) on 16 vCPUs (Intel Xeon).", "G₀W₀@r²SCAN quasiparticle energies with their ground state (16 atoms, 4 k-points, 3,007 bands, 260 eV screening cutoff): 41 s on 60 vCPUs (AMD EPYC).", "r²SCAN single point with band energies (16 atoms, 36 k-points, bands at 7 k-points): 5 s on 16 vCPUs (Intel Xeon).", "r²SCAN single point with band energies (16 atoms, 36 k-points, bands at 1 k-point): 6 s on 4 vCPUs (AMD EPYC 9R45).", "r²SCAN+SOC single point with band energies (16 atoms, 36 k-points, with a search for the band edges over many further k-points): 17 s on 16 vCPUs (Intel Xeon).", "Together these used 65 vCPU-minutes."]}}